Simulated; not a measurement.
{"formula": "Sc3Te2", "space_group": "Pnma", "property": "Bader charges", "method": {"name": "r²SCAN, with Bader's analysis of the density", "program": "our DFT code", "known_error": "In our tests on over 100 crystals, our DFT code's and VASP's mean charges of an element differed by 0.01 e in the median, and by about 0.3 e at most, in perchlorates, where our DFT code's match a calculation with all the electrons."}, "notes": ["Sites are numbered by element in the order of the structure's list, and are given only where an element's atoms differ by 0.05 e or more.", "A Bader charge is not an oxidation state: in a salt it's usually smaller, and in an alloy it also counts how the atoms share the space.", "Our own script averages the atoms' charges, and gives any maximum of the density on a bond between two like atoms of a non-metal or metalloid to those atoms.", "Electrons between the atoms, as in an electride, count as an atom's unless the density has a maximum there.", "The values leave out spin–orbit coupling."], "values": {"mean_charges_e": {"Sc": 1.2, "Te": -1.8}, "charges_of_unlike_sites_e": {"Sc1": 1.31, "Sc2": 1.22, "Sc3": 1.06, "Te1": -1.86, "Te2": -1.73}, "mean_basin_volumes_Å3": {"Sc": 14.9, "Te": 37.3}}, "structure": {"cell": {"a": 11.214, "b": 3.941, "c": 10.802}, "sites": [["Sc", "4c", 0.0391, 0.25, 0.123], ["Sc", "4c", 0.2079, 0.25, 0.7953], ["Sc", "4c", 0.3737, 0.25, 0.071], ["Te", "4c", 0.3047, 0.25, 0.5013], ["Te", "4c", 0.4674, 0.25, 0.8228]], "relaxed_in": "r²SCAN", "starting_structure": "a calculated one from the Alexandria database"}, "ground_state": {"method": "r²SCAN", "program": "our DFT code", "energy_above_hull_meV_per_atom": 2, "magnetic_order": "none"}, "run_times": {"this_property": ["Our DFT code, r²SCAN single point with Bader charges (20 atoms, 216 k-points): 33 s on 16 vCPUs (AMD EPYC)."]}}